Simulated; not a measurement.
{"formula": "HgGeSe", "space_group": "P3m1", "property": "phonon spectrum", "method": {"name": "harmonic phonons by finite displacements in r²SCAN+rVV10", "program": "Our DFT code for the forces and phonopy 4.13 for the interpolation, with our own scripts for the force constants and sums", "known_error": "In our tests of r²SCAN, 11 of 136 crystals with a measured structure had an imaginary mode, and in 7 crystals whose lowest mode was at 20i to 73i cm⁻¹, VASP's lay within 9 cm⁻¹ of it."}, "notes": ["The band gap in r²SCAN+rVV10 is too small for Born charges, so the LO–TO splitting is left out near Γ, and the top of each band of modes may be too low. So may the highest frequency, and any gap between the bands may be too wide or not be real.", "The zone's boundary is listed only where a wave doubles the cell.", "A negative frequency is an imaginary one.", "Wavevectors q are in the reciprocal axes of the conventional cell.", "The values leave out spin–orbit coupling.", "The remaining notes are on the crystal's structure and ground state.", "With spin–orbit coupling a gap in r²SCAN+rVV10 is usually too narrow, so it needn't be nearer the real one than the gap without."], "caution": "Some of these results are doubtful; see the notes after them.", "structure": {"cell": {"a": 3.623, "c": 7.21}, "sites": [["Hg", "1a", 0, 0, 0], ["Ge", "1b", "1/3", "2/3", 0.3781], ["Se", "1c", "2/3", "1/3", 0.5767]], "relaxed_in": "r²SCAN+rVV10", "starting_structure": "a calculated one from the Alexandria database"}, "values": {"has_imaginary_modes": null, "highest_frequency_cm-1": 276, "optical_frequencies_at_gamma_cm-1": [23, 23, 47, 185, 185, 272], "frequencies_at_zone_boundary_cm-1": {"M": [7, 15, 30, 65, 70, 97, 179, 204, 237], "A": [8, 8, 23, 23, 30, 41, 185, 185, 276], "L": [13, 17, 24, 63, 70, 104, 178, 206, 236]}, "dispersion_cm-1": {"(ζ, 0, 0)": {"ζ = 0": [0, 0, 0, 23, 23, 47, 185, 185, 272], "ζ = 1/8*": [-23, 14, 16, 31, 36, 58, 184, 191, 265], "ζ = 1/4*": [-33, 15, 19, 32, 50, 93, 182, 201, 249], "ζ = 3/8*": [-15, 15, 27, 39, 64, 107, 180, 205, 239], "ζ = 1/2": [7, 15, 30, 65, 70, 97, 179, 204, 237]}, "(ζ, ζ, 0)": {"ζ = 0": [0, 0, 0, 23, 23, 47, 185, 185, 272], "ζ = 1/6*": [-33, 16, 19, 31, 66, 94, 184, 204, 243], "ζ = 1/4*": [-19, 15, 29, 34, 89, 98, 191, 206, 226], "ζ = 1/3": [-12, 6, 31, 59, 91, 114, 190, 197, 212], "ζ = 1/2": [7, 15, 30, 65, 70, 97, 179, 204, 237]}, "(0, 0, ζ)": {"ζ = 0": [0, 0, 0, 23, 23, 47, 185, 185, 272], "ζ = 1/8*": [3, 3, 10, 23, 23, 46, 185, 185, 272], "ζ = 1/4*": [6, 6, 20, 23, 23, 45, 185, 185, 274], "ζ = 3/8*": [7, 7, 23, 23, 27, 42, 185, 185, 275], "ζ = 1/2": [8, 8, 23, 23, 30, 41, 185, 185, 276]}}, "density_of_states": {"bin_width_cm-1": 20, "percent_of_modes": [17, 17, 6, 6, 6, 6, 0, 0, 1, 12, 9, 7, 3, 1], "percent_imaginary": 8.5}, "mean_frequency_cm-1": null, "zero_point_energy_meV_per_atom": null, "vibrational_entropy_J_per_K_mol_atoms": null, "isochoric_heat_capacity_J_per_K_mol_atoms": null}, "ground_state": {"method": "r²SCAN+rVV10", "program": "our DFT code", "energy_above_hull_meV_per_atom": 97, "magnetic_order": "none"}, "notes_on_the_results": {"notes": ["The force constants are from frozen waves at 4 distinct wavevectors, on a superlattice that is at least 7 Å across. The softest waves were calculated again with more k-points. One more wave was calculated, where the interpolation was imaginary. 3 further waves were calculated apart, and the interpolation doesn't use them.", "With so small a gap the electrons are smeared by 0.15 eV, as a metal's are, which can put some of them across it.", "It isn't settled whether any mode is imaginary. The lowest calculated mode is 18i cm⁻¹ at q = (0, 1/4, 1/4). That mode's stiffness is within the calculation's noise of zero. It has 66% of its kinetic energy on Hg, 18% on Se and 16% on Ge. Hg moves furthest.", "The sums over the modes don't count as values, since they need every mode to be real, which is in doubt. With every imaginary mode, which is 8.5% of all, taken as a real one of the same size, the sums over the zone give a mean frequency of 98 cm⁻¹, a zero-point energy of 18.3 meV per atom, and at 298 K an entropy of 55.9 and a heat capacity of 24.2 J/(K·mol of atoms). The lowest gap in the spectrum runs from 119 to 178 cm⁻¹.", "The dispersion's lines are in the reciprocal axes of the conventional cell, and run from Γ up to the wave that doubles the primitive cell. A point with * is interpolated, which is least sure for the lowest branches, and can make a real mode imaginary. On a superlattice under 10 Å across, a low mode with * can be off by half or more, as one was in our test of HfVGe. A mode with * that lies below the lowest calculated one may be the interpolation's own error. Here the interpolation may well make the lowest modes too soft. Without the LO–TO splitting, its longitudinal modes may be too low at ζ = 0, and any interpolated point is less sure.", "The remaining notes are on the crystal's structure and ground state.", "Another structure of this formula, one from Alexandria in space group P2_1/m, lies 25 meV per atom below the crystal.", "In r²SCAN+rVV10, a gap as narrow as this crystal's is often half the real one, or less."]}, "run_times": {"this_property": ["Our DFT code, r²SCAN+rVV10 single point, 3 runs (3 atoms): from 19 s (1,944 k-points) to 46 s (4,608 k-points) on 4 vCPUs (AMD EPYC), summing to 88 s.", "Our DFT code, r²SCAN+rVV10 single point, 65 runs: from 14 s (3 atoms, 4,752 k-points) to 1.9 min (9 atoms, 1,584 k-points) on 16 vCPUs, summing to 52 min.", "phonopy, phonon spectrum and thermal properties from given force constants (3 atoms): 2 s on 4 vCPUs (AMD EPYC).", "phonopy, phonon density of states from given force constants (3 atoms): 2 s on 4 vCPUs (AMD EPYC).", "phonopy, phonon dispersion from given force constants (3 atoms): 2 s on 4 vCPUs (AMD EPYC).", "Together these used 14 vCPU-hours."]}}